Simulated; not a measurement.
{"formula": "Ca2Pt2Au", "space_group": "C2/c", "property": "Mössbauer parameters", "of": {"nucleus": "197Au"}, "method": {"name": "r²SCAN", "program": "dft", "known_error": "Those of linear gold(I) were 11 to 38% too small, and those of square-planar gold(III) up to 1.9 mm/s off, most of all where the measured one is near zero."}, "notes": ["Spin–orbit coupling is left out, which can move the gradients at and beside Pt and Au. In our tests it moved some heavy elements' by next to nothing, and Bi's in Bi₂Se₃ by over half.", "The line was fitted to shifts from −1.47 to +2.45 mm/s, so one outside that range may be further off."], "values": {"sites": {"Au": {"isomer_shift_mm_per_s": null, "quadrupole_splitting_mm_per_s": -2.69, "Vzz_1e21_V_per_m2": -25.1, "asymmetry": 0.22, "Vzz_axis": "at 18° to its shortest bond (to Pt)"}}}, "structure": {"cell": {"a": 9.715, "b": 5.511, "c": 8.272, "beta": 106.23}, "sites": [["Ca", "8f", 0.1511, 0.1432, 0.1517], ["Pt", "8f", 0.1323, 0.364, 0.5041], ["Au", "4e", 0, 0.6849, 0.25]], "relaxed_in": "r²SCAN", "starting_structure": "a calculated one from the Alexandria database"}, "ground_state": {"method": "r²SCAN", "program": "dft", "energy_above_hull_meV_per_atom": 34, "magnetic_order": "none"}, "notes_on_the_results": {"notes": ["The parameters are for atoms at rest. Velocities are for the γ ray of 77.3 keV. The splitting has the sign of eQVzz, for the ground level's tabulated quadrupole moment Q of +547 mb (Stone, IAEA, INDC(NDS)-0833, 2021).", "At Au the isomer shift comes out as +4.13 mm/s.", "By Löwdin's projections in the DFT code, Au's d orbitals hold 9.68 electrons, and dxy + dx²−y² − (dxz + dyz)/2 − dz² is +0.05, with z along the axis of Vzz. These counts move charge from anions to cations, so they compare only between sites with like neighbours, and to about 0.03 electron. A positive imbalance makes Vzz more positive, but uneven p orbitals, which aren't counted, often outweigh it.", "The isomer shift is against a source in Pt, from the density at the nucleus by a straight line that is fitted to the measured shifts of 12 sites. It misses those by nearly a fifth of their range, so the shift isn't given as a value."]}, "run_times": {"this_property": ["r²SCAN single point with electric field gradients (10 atoms, 1,920 k-points): 2.9 min on 16 vCPUs (Intel Xeon).", "r²SCAN single point with electric field gradients on a coarser k-mesh as a check (10 atoms, 1,008 k-points): 4.1 min on 4 vCPUs (Intel Xeon).", "r²SCAN single point (10 atoms, 405 k-points): 19 s on 16 vCPUs (AMD EPYC).", "Together these used 68 vCPU-minutes."]}}